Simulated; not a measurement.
{"property": "formation energy and charge levels of a defect in a 2D semiconductor or insulator", "host": "monolayer PtSe₂ (1T)", "formula": "PtSe2", "defect": "P on a site of Se", "symbol": "P_Se", "series": ["Atoms on a site of Se, in monolayer PtSe₂, with what is put in changing", "Monolayers with P on the site of an anion, with the host changing"], "method": "Plane-wave PAW DFT in our DFT code, on a free-standing monolayer that repeats only in its plane, with no symmetry and no vibrations. r²SCAN+rVV10 made 61 rough relaxations in a cell of 36 sites at one k-point, from different sites, remade bonds, random moves and net spins, and from the lowest neutral shapes among 120 relaxations in the learned potential PET-MAD and in another. r²SCAN+rVV10 relaxed the lowest few at each charge in the main cell of 75 sites at Γ, and HSE06, which has no dispersion here, relaxed the lowest few of those, and each charge's shape at the next. r²SCAN+rVV10 also tried HSE06's lowest. rev-vdW-DF2 relaxed only r²SCAN+rVV10's lowest, or failing that HSE06's. Each of these three functionals has its own lattice, which is held. Forces were brought under 0.025 eV/Å. The charges from −2 to +2 were tried. The screened hybrid is a single point on HSE06's structure. It is r²SCAN with a share of exact exchange that follows the sheet's calculated screening, from 6% at short range to 100% at long range. Spin–orbit coupling is only in the values that name it, which are single points with any moment along the normal. Each listed charge's lowest state in the main cell was tested by our DFT code's search for lower electronic states. A charged cell is corrected to a lone defect by our own form of the dielectric-slab correction (after Komsa and others, Phys. Rev. X 4, 031044), with r²SCAN+rVV10's static polarisabilities and the far atoms' potentials.", "lab_check_and_known_error": "This kind missed its lab check for levels, sites and ionisation energies, and passed it for the type of doping. The levels were measured by tunnelling in Mo and W dichalcogenides on substrates, while these sheets are free, and are themselves uncertain by 0.1 to 0.35 eV. With spin–orbit shifts added, HSE06's one-electron levels missed 21 measured depths by 0.30 eV on average (14% of the gap, against a mark of 10%), mostly by being shallower, and ordered 87% of clearly different pairs rightly. Its charge transition levels missed 12 by 0.29 eV (15%), the screened hybrid's by 0.27 (14%), and both ordered only 55% rightly. HSE06 had the measured type of doping in 24 of 26 cases, and the site, shape or spin in 10 of 14, some of them measured on thicker crystals, and two hosts' ionisation energies missed by 3% on average. Before doubtful measurements were set aside those were 25 of 29, 10 of 15 and, for three hosts, 6%. No formation energy was checked against a measurement. In r²SCAN+rVV10, and mostly in Mo and W dichalcogenides, a cell about twice as large moved formation energies and levels by 0.02 eV on average (under 1% of the mean energy or gap), though a shallow carrier's can move by 0.2. In that functional VASP repeated 49 formation energies to 0.02 eV on average (0.7% of their mean size), and 99 levels to under 0.01 eV (0.3% of the gap). In 59 cases from across this kind, a search with three times the starts found an HSE06 state that was over 0.1 eV lower (4% of a typical gap) at 10 of 195 charges, by up to 0.85 eV, though at none in a Mo or W dichalcogenide.", "definitions": "A defect counts as named while its guests stay near their sites and no other atom leaves its own by most of a bond. Other defects of the same atoms, such as swaps, weren't searched in full. Charge transition levels are thermodynamic, between the lowest shapes and spins found at each charge, and include the weakly screened energy of charging a sheet in vacuum. Of the band gaps, only the screened hybrid's and G₀W₀'s have that energy too, so a level just beyond another method's edge (a negative depth) can be inside a free sheet's gap. The screened hybrid's depths can be a few tenths of an eV too large, as its gap is mostly wider than G₀W₀'s and lacks spin–orbit coupling. A substrate or a dielectric would narrow the gap, and make donors and acceptors shallower. A carrier spreads over the cell if its mean weight on the outer half of the atoms is over 60% of that on all. A charge that is only such a carrier isn't counted, and a method that doesn't hold a charge has no value for its levels. A defect that is positive at mid-gap acts as a donor, and one that is negative as an acceptor, while a neutral one may still be a deep trap. There two charges are given where a level lies within 0.1 eV, and a neutral defect's spread carrier counts as given up. The screening length is 2π times the in-plane polarisability. One-electron levels are Kohn–Sham eigenvalues above that method's valence band, aligned by the far atoms with no charge correction. They're among the ten bands on either side of the last filled one, less those that spread over the cell. Without spin or spin–orbit coupling each holds two electrons. HSE06's solid reservoirs have r²SCAN+rVV10's cells, which are scaled to its own minimum unless they hold layers, chains or molecules. In a limit that is rich in one of the host's elements, the monolayer sets the other's, and no further compound is considered. A method in which the monolayer is unstable against its elements has no such limits. Heights count from the bent sheet, and nearest atoms are in Å from the defect's middle, with z along the normal. Moments are Hirshfeld's. A small v is a vacancy.", "notes": ["HSE06 suits metals poorly, so its formation energies that rest on metallic Pt are less sure, though the levels don't rest on that. In HSE06, r²SCAN+rVV10 and rev-vdW-DF2 that metal has a cohesion of about 4.9, 6.1 and 5.9 eV an atom.", "At the charge +2, r²SCAN+rVV10 didn't hold a further hole at the defect.", "At the charge -2, r²SCAN+rVV10 didn't hold a further electron at the defect."], "host_values": {"lattice_constants_Å": {"HSE06": [3.692], "r²SCAN+rVV10": [3.684], "rev-vdW-DF2": [3.719]}, "bonds_in_HSE06_Å": {"Pt–Se": [2.5]}, "band_gap_eV": {"HSE06": 1.98, "screened hybrid": 2.47, "r²SCAN+rVV10": 1.57, "rev-vdW-DF2": 1.3, "r²SCAN+rVV10 with spin–orbit coupling": 1.4, "G₀W₀ from r²SCAN, on HSE06's structure": 2.35}, "valence_band_from_the_vacuum_eV": {"HSE06": -6.13, "screened hybrid": -6.44, "r²SCAN+rVV10": -5.95, "rev-vdW-DF2": -5.86, "r²SCAN+rVV10 with spin–orbit coupling": -5.75}, "static_screening_length_in_r²SCAN+rVV10_Å": 45.9, "formation_energy_eV_per_formula_unit": {"HSE06": -1.55, "r²SCAN+rVV10": -1.06, "rev-vdW-DF2": -0.88}}, "formation_energy_when_neutral_eV": {"from black P and solid Se (P3_121)": {"HSE06": 0.97, "r²SCAN+rVV10": 0.92, "rev-vdW-DF2": 0.83}, "on the two limits": "They are lower bounds, since a guest's own compounds with the host's elements may form first, which can raise them by several eV.", "Pt-rich, with P from black P": {"HSE06": 0.19, "r²SCAN+rVV10": 0.39, "rev-vdW-DF2": 0.39}, "Se-rich, with P from black P": {"HSE06": 0.97, "r²SCAN+rVV10": 0.92, "rev-vdW-DF2": 0.83}}, "charge_with_the_Fermi_level_at_mid_gap": {"HSE06": "0", "screened hybrid": "0", "r²SCAN+rVV10": "0", "rev-vdW-DF2": "0"}, "charges_stable_within_the_gap": {"HSE06": [1, 0, -1], "screened hybrid": [1, 0, -1]}, "charge_transition_levels": [{"transition": "(+1/0)", "from_the_vacuum_eV": {"HSE06": -5.98, "screened hybrid": -5.98, "r²SCAN+rVV10": -5.93, "rev-vdW-DF2": -5.83, "r²SCAN+rVV10 with spin–orbit coupling": -5.92}, "above_the_valence_band_eV": {"HSE06": 0.15, "screened hybrid": 0.46, "r²SCAN+rVV10": 0.02, "rev-vdW-DF2": 0.04, "r²SCAN+rVV10 with spin–orbit coupling": -0.17}, "below_the_conduction_band_eV": {"HSE06": 1.83, "screened hybrid": 2.01, "r²SCAN+rVV10": 1.55, "rev-vdW-DF2": 1.27, "r²SCAN+rVV10 with spin–orbit coupling": 1.56}}, {"transition": "(0/-1)", "from_the_vacuum_eV": {"HSE06": -4.94, "screened hybrid": -4.93, "r²SCAN+rVV10": -4.91, "rev-vdW-DF2": -4.95, "r²SCAN+rVV10 with spin–orbit coupling": -4.89}, "above_the_valence_band_eV": {"HSE06": 1.19, "screened hybrid": 1.51, "r²SCAN+rVV10": 1.04, "rev-vdW-DF2": 0.91, "r²SCAN+rVV10 with spin–orbit coupling": 0.86}, "below_the_conduction_band_eV": {"HSE06": 0.79, "screened hybrid": 0.96, "r²SCAN+rVV10": 0.53, "rev-vdW-DF2": 0.39, "r²SCAN+rVV10 with spin–orbit coupling": 0.53}}], "agreement_of_the_methods": "HSE06, r²SCAN+rVV10 and rev-vdW-DF2 agree on the sign of the formation energy from the elements, and span 0.14 eV, or 14% of the largest. HSE06, screened hybrid, r²SCAN+rVV10 and rev-vdW-DF2 agree on its charge at mid-gap. From the vacuum, the 4 functionals' (+1/0) levels span 0.15 eV, or 8% of HSE06's gap. From the vacuum, the 4 functionals' (0/-1) levels span 0.04 eV, or 2% of HSE06's gap.", "states": [{"charge": 1, "method": "HSE06", "net_spin_μB": 0, "structure": "One P lies 0.62 Å inwards from a site of Se, with 3 Pt at 2.26 Å.", "Bader_charges_e": ["P +0.47"], "one_electron_levels_in_the_gap_eV": {"HSE06": ["0.94: empty, 41% on Se, 33% on P, 26% on Pt", "1.92: empty, 58% on Se, 39% on Pt"], "r²SCAN+rVV10 with spin–orbit coupling": ["0.40 (×2): empty", "1.35 (×2): empty"]}, "charge_correction_eV": 0.76, "nearest_atoms": ["P 0.00 0.00 0.64", "Pt 0.00 -2.15 -0.06", "Pt -1.86 1.07 -0.06", "Pt 1.86 1.07 -0.06", "Se 0.00 2.17 -1.38", "Se -1.88 -1.09 -1.38", "Se 1.88 -1.09 -1.38", "Se -1.86 3.18 1.27", "Se 1.86 3.18 1.27", "Se -1.83 -3.20 1.27", "Se -3.69 0.02 1.27", "Se 1.83 -3.20 1.27", "Se 3.69 0.02 1.27"]}, {"charge": 0, "method": "HSE06", "net_spin_μB": 1, "structure": "One P lies 0.38 Å inwards from a site of Se, with 3 Pt at 2.32 Å.", "largest_moments_μB": ["P 0.46", "Pt 0.07", "Pt 0.07", "Pt 0.07", "Se 0.06", "Se 0.06", "Se 0.06"], "Bader_charges_e": ["P +0.32"], "one_electron_levels_in_the_gap_eV": {"HSE06": ["0.15: up, filled, 57% on Se, 25% on P, 17% on Pt", "1.27: down, empty, 39% on Se, 34% on P, 27% on Pt"], "r²SCAN+rVV10 with spin–orbit coupling": ["0.06: filled", "0.71: empty"]}, "nearest_atoms": ["P 0.00 0.00 0.88", "Pt 0.00 -2.13 -0.06", "Pt -1.84 1.06 -0.06", "Pt 1.84 1.06 -0.06", "Se 0.00 2.15 -1.36", "Se 1.86 -1.08 -1.36", "Se -1.86 -1.08 -1.36", "Se 1.84 3.18 1.26", "Se -1.84 3.18 1.26", "Se 1.84 -3.19 1.27", "Se 3.68 0.00 1.27", "Se -1.83 -3.19 1.27", "Se -3.68 0.00 1.26"]}, {"charge": -1, "method": "HSE06", "net_spin_μB": 0, "structure": "One P lies 0.19 Å inwards from a site of Se, with 3 Pt at 2.39 Å.", "Bader_charges_e": ["P +0.23"], "one_electron_levels_in_the_gap_eV": {"HSE06": ["0.18 (×2): filled, 77% on Se, 15% on Pt, 8% on P", "0.48: filled, 48% on Se, 32% on P, 20% on Pt"], "r²SCAN+rVV10 with spin–orbit coupling": ["0.20 (×2): filled", "0.38 (×2): filled"]}, "charge_correction_eV": 0.75, "nearest_atoms": ["P 0.00 0.00 1.05", "Pt 0.00 -2.10 -0.09", "Pt -1.82 1.05 -0.09", "Pt 1.82 1.05 -0.09", "Se 0.00 2.13 -1.38", "Se 1.84 -1.07 -1.38", "Se -1.84 -1.07 -1.38", "Se -1.83 3.16 1.24", "Se 1.83 -3.17 1.24", "Se 3.66 0.00 1.24", "Se 1.83 3.17 1.24", "Se -1.83 -3.17 1.24", "Se -3.66 0.00 1.24"]}], "run_times": ["r²SCAN+rVV10 single point in our DFT code (36 atoms): 16 s on 4 vCPUs (AMD EPYC).", "r²SCAN+rVV10 rough relaxations of the search, up to eight in turn, in our DFT code, 16 runs (36 atoms): 32 to 1,517 s each on 4 vCPUs (AMD EPYC, Intel Xeon).", "relaxations with a learned potential, and not DFT (36 atoms): 4 s on one shared H100.", "relaxations with the learned potential PET-MAD, and not DFT (36 atoms): 78 s on 16 vCPUs (AMD EPYC).", "r²SCAN+rVV10 single point in our DFT code, 5 runs (75 atoms): 33 to 168 s each on 16 vCPUs (AMD EPYC, Intel Xeon).", "r²SCAN+rVV10 relaxation in our DFT code, 5 runs (75 atoms): 70 to 275 s each on 16 vCPUs (AMD EPYC, Intel Xeon).", "HSE06 single point in our DFT code (75 atoms): 15 s on one H200.", "HSE06 relaxation in our DFT code, 7 runs (75 atoms): 12 to 22 s each on one H200.", "HSE06 search for a lower electronic state in our DFT code, 3 runs (75 atoms): 27 to 35 s each on one H200.", "r²SCAN+rVV10 search for a lower electronic state in our DFT code, 3 runs (75 atoms): 276 to 436 s each on 16 vCPUs (AMD EPYC).", "screened hybrid single point in our DFT code (75 atoms): 23 s on one H200.", "screened hybrid single point with a search for a lower electronic state in our DFT code, 3 runs (75 atoms): 36 to 83 s each on one H200.", "rev-vdW-DF2 single point in our DFT code (75 atoms): 21 s on 16 vCPUs (AMD EPYC).", "rev-vdW-DF2 relaxation with a search for a lower electronic state in our DFT code, 3 runs (75 atoms): 53 to 104 s each on 16 vCPUs (AMD EPYC, Intel Xeon).", "r²SCAN+rVV10 spin–orbit single point in our DFT code (75 atoms): 12 s on one H100.", "r²SCAN+rVV10 spin–orbit single point with a search for a lower electronic state in our DFT code, 3 runs (75 atoms): 20 to 28 s each on one H200."]}